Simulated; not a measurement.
{"material": "amorphous SiO₂/largely crystalline HfO₂ with an oxide layer of 75% Ge and 25% In", "family": "dipole layers between amorphous silica and largely crystalline hafnia", "design": {"dopant": "In", "codopant": "Ge", "share": 75}, "added_cations_1e14_per_cm2": {"Ge": 5.44, "In": 1.81}, "method": "Learned potentials made this structure. NEP89 quenched the two films, and PET-MAD relaxed them, and then, with every mass set to 25 u, melted the middle of the stack at 5000 K, held it at 3200 K for 4.5 ps, cooled it to 1400 K in 9 ps and then to 100 K, and relaxed it. r²SCAN at 500 eV (PAW, Γ point, dipole correction) then relaxed it for up to 12 steps, towards 0.12 eV/Å. Atoms tagged 0 stayed where the potentials put them, and those tagged 2 moved as one body. The undoped stacks' and crystalline oxides' values were calculated beforehand in the DFT code, with the same PAW files. A threshold shift is the vacuum step of a blank, which is the same stack with a layer of HfO₂, less this stack's.", "check_against_measurements": "This method missed its check: for six elements, differences between mean shifts were 0.32 V off, where 0.25 was allowed and predicting no change gives 0.44. That supports a large change's direction, and not its size. The other quantities are unchecked. No measured shift was compared for Ge. No measured shift was compared for In.", "limits": "There is no silicon channel, gate metal or fixed charge, and the layer was put at the interface by hand. The potentials have no explicit long-range electrostatics. PET-MAD's energies favour large dipoles more than r²SCAN's do, so it probably exaggerates differences between layers. The slab's free faces can set its gap. The melt's height is fixed by an assumed volume for each oxide, which the added thickness mostly repeats.", "note": "This is one small glass. Its step scatters from glass to glass by 0.6 to 1.2 V, depending on the layer, so only the mean of many is a prediction. A state's shares are as the DFT code divides it among the atoms, and another division would give other shares.", "zero_of_the_shifts": "The blank only adds HfO₂ to HfO₂, which should shift nothing, yet its vacuum step lies 0.26 ± 0.05 V from that of the stack with no layer, for an unknown cause. So the zero of these shifts is unsure by about that much, and those from the blank were mostly more negative than the measured ones. This layer's mean shift is negative from the blank and positive from the stack with no layer, so the calculation doesn't show which way it moves a threshold.", "threshold_shift_of_all_cells_V": {"mean": -0.107, "standard_error": 0.071, "cells": 124, "mean_from_the_stack_with_no_layer": 0.168}, "r2SCAN": {"vacuum_step_hafnia_less_silica_eV": -2.581, "slab_gap_eV": 3.475, "highest_filled_state_shares": {"O": 0.96, "Si": 0.02, "Hf": 0.02, "In": 0.01, "Ge": 0.0}, "lowest_empty_state_shares": {"O": 0.52, "Si": 0.01, "Hf": 0.11, "In": 0.31, "Ge": 0.05}, "threshold_shift_V": 0.921, "largest_force_left_eV_per_angstrom": 0.104, "dopants": {"Ge": {"effective_coordination_number": 4.11, "oxygen_bond_angstrom": 1.775, "share_of_its_oxygens_on_Si": 0.22, "share_of_its_oxygens_on_Hf": 0.74}, "In": {"effective_coordination_number": 4.14, "oxygen_bond_angstrom": 2.111, "share_of_its_oxygens_on_Si": 0.11, "share_of_its_oxygens_on_Hf": 0.67}}, "Si_O_Si_bridges": 43, "oxygens_on_one_Si": 10, "O_O_bonds": 0}, "structure_from_the_learned_potentials": {"cell_angstrom": [10.5, 10.5, 29.0], "elements": "O O O O O O Si O O O O Si O Si O O O O O O Si Si O O O Si O O Si Si O O Si O O O Si Si O O O Si O Si O Si O O O O O Si Si Si O O Si Si O Si O Si O Si O O O Si O O O Si O Hf Hf O O Hf O Hf Hf O O Hf O O Hf O O O O O Hf Hf Hf O O O O O O Hf O Hf O O O Hf O Hf O Hf Hf Hf O O Hf O O O O O O Hf O O O O O O O O Hf O O O Hf Hf O O Hf Hf O O In O O Ge Ge Ge O O O O Ge O O Ge In O Ge O O O O O O", "tags": "01110010100100101010101110010100001011001011010001100111001001001101110112221122112222222111111122212222122211122111112121111222112112212122211111111111111111111111111", "positions_angstrom": [[5.513, 0.102, 5.566], [9.548, 0.763, 9.84], [2.517, 6.004, 12.737], [6.348, 6.886, 10.168], [1.048, 9.253, 6.329], [4.401, 6.578, 8.454], [4.361, 3.299, 9.72], [0.268, 1.223, 5.525], [6.957, 2.102, 11.56], [9.171, 1.807, 7.511], [7.974, 6.078, 5.396], [3.105, 1.973, 11.922], [6.774, 4.021, 6.375], [9.333, 6.546, 8.138], [8.143, 10.39, 11.928], [2.059, 8.61, 8.643], [9.815, 8.849, 10.693], [5.366, 3.629, 8.456], [9.348, 6.524, 9.74], [2.837, 3.448, 9.016], [5.199, 7.636, 9.366], [8.251, 4.642, 6.175], [4.976, 4.254, 10.99], [8.057, 7.375, 11.984], [3.42, 3.185, 12.929], [6.03, 10.327, 8.58], [4.247, 4.987, 6.412], [6.248, 0.052, 10.173], [10.263, 1.562, 8.663], [2.544, 8.29, 10.137], [8.074, 7.434, 7.584], [4.642, 2.486, 6.157], [9.298, 1.867, 5.891], [9.106, 3.44, 5.453], [0.164, 0.391, 12.195], [2.879, 0.58, 6.065], [6.677, 0.5, 11.697], [1.424, 6.011, 11.584], [4.71, 0.629, 8.039], [7.489, 8.835, 5.47], [2.812, 0.621, 12.774], [4.408, 0.924, 6.449], [2.023, 6.792, 10.316], [1.55, 10.123, 12.525], [7.22, 0.104, 7.526], [6.405, 10.32, 14.617], [5.75, 8.758, 8.343], [9.016, 5.047, 7.564], [2.831, 7.26, 6.509], [1.751, 2.153, 11.044], [1.935, 9.25, 11.244], [1.318, 0.357, 6.445], [1.547, 7.996, 7.236], [1.499, 3.355, 10.002], [5.448, 3.838, 16.798], [1.122, 4.578, 10.947], [7.268, 7.373, 6.15], [4.265, 6.544, 6.832], [5.82, 0.085, 13.04], [5.257, 3.793, 6.844], [1.049, 0.831, 7.982], [6.809, 6.405, 11.645], [5.643, 7.14, 6.19], [7.098, 10.354, 5.914], [4.231, 1.936, 10.679], [4.144, 8.361, 10.347], [0.276, 7.023, 7.518], [9.547, 10.365, 11.17], [5.576, 9.838, 15.961], [0.22, 3.035, 9.112], [8.124, 0.929, 5.253], [9.427, 7.353, 11.134], [2.069, 2.017, 19.952], [0.401, 1.888, 23.317], [0.402, 7.143, 23.315], [5.654, 3.041, 23.738], [5.876, 7.31, 19.377], [4.138, 5.059, 13.206], [9.156, 8.293, 23.74], [9.153, 9.728, 22.211], [2.124, 3.518, 18.644], [9.154, 10.052, 20.135], [2.147, 8.29, 23.741], [7.401, 7.144, 23.32], [7.401, 0.639, 21.73], [3.901, 0.639, 21.728], [2.152, 4.477, 22.218], [5.652, 8.292, 23.747], [9.152, 5.85, 23.688], [5.738, 4.686, 19.806], [0.412, 2.397, 18.012], [9.092, 7.404, 19.662], [5.587, 9.177, 17.915], [2.224, 8.927, 18.236], [9.049, 3.602, 18.312], [7.548, 8.155, 17.178], [7.405, 3.365, 21.924], [3.902, 5.89, 21.733], [0.405, 5.882, 21.735], [1.952, 9.119, 16.292], [0.403, 3.356, 21.926], [3.901, 7.141, 23.319], [5.649, 0.601, 23.685], [2.151, 9.726, 22.21], [6.011, 1.873, 19.882], [0.402, 8.606, 21.917], [2.154, 5.848, 23.69], [5.653, 4.481, 22.214], [2.151, 7.34, 19.677], [3.957, 0.887, 19.71], [0.316, 7.489, 17.823], [5.651, 9.729, 22.216], [9.156, 4.479, 22.217], [7.481, 6.151, 19.593], [5.44, 9.91, 20.033], [9.232, 4.759, 20.101], [0.562, 2.876, 15.892], [7.431, 10.303, 18.404], [2.15, 3.038, 23.746], [2.556, 3.206, 16.57], [3.902, 3.364, 21.929], [0.407, 4.872, 18.022], [2.054, 4.836, 20.132], [3.988, 6.434, 19.478], [7.929, 5.247, 17.948], [9.151, 0.598, 23.684], [3.903, 8.612, 21.93], [0.401, 0.632, 21.732], [7.518, 4.912, 11.564], [9.113, 3.34, 16.205], [7.401, 5.891, 21.736], [0.64, 1.071, 15.16], [0.359, 0.939, 19.669], [9.152, 3.04, 23.743], [5.65, 5.85, 23.688], [3.826, 10.352, 18.03], [7.402, 1.895, 23.313], [0.401, 6.228, 19.588], [7.401, 8.612, 21.929], [2.15, 0.596, 23.682], [3.901, 1.891, 23.314], [9.178, 8.963, 18.31], [2.176, 10.036, 20.061], [0.367, 10.104, 18.22], [7.067, 3.046, 15.587], [7.253, 2.68, 17.868], [7.376, 9.012, 14.322], [0.721, 9.843, 15.349], [3.834, 4.434, 16.432], [5.773, 3.264, 18.656], [0.053, 6.696, 12.082], [5.576, 6.366, 12.668], [0.821, 4.616, 15.056], [9.626, 9.284, 16.052], [7.54, 0.862, 19.839], [8.965, 1.992, 19.717], [8.944, 6.672, 15.139], [6.43, 3.651, 12.017], [0.086, 6.108, 16.176], [7.215, 1.158, 14.976], [8.262, 8.19, 15.524], [4.072, 2.725, 18.724], [3.424, 5.19, 17.985], [3.97, 7.843, 17.976], [1.165, 9.178, 13.79], [3.909, 5.474, 15.116], [6.049, 3.798, 13.744]]}, "structure_after_r2SCAN": {"cell_angstrom": [10.5, 10.5, 29.0], "elements": "O O O O O O Si O O O O Si O Si O O O O O O Si Si O O O Si O O Si Si O O Si O O O Si Si O O O Si O Si O Si O O O O O Si Si Si O O Si Si O Si O Si O Si O O O Si O O O Si O Hf Hf O O Hf O Hf Hf O O Hf O O Hf O O O O O Hf Hf Hf O O O O O O Hf O Hf O O O Hf O Hf O Hf Hf Hf O O Hf O O O O O O Hf O O O O O O O O Hf O O O Hf Hf O O Hf Hf O O In O O Ge Ge Ge O O O O Ge O O Ge In O Ge O O O O O O", "tags": "01110010100100101010101110010100001011001011010001100111001001001101110112221122112222222111111122212222122211122111112121111222112112212122211111111111111111111111111", "positions_angstrom": [[5.513, 0.102, 5.566], [9.546, 0.739, 9.818], [2.626, 6.054, 12.638], [6.411, 6.885, 10.107], [1.048, 9.253, 6.329], [4.401, 6.578, 8.454], [4.361, 3.293, 9.698], [0.268, 1.223, 5.525], [7.032, 2.107, 11.435], [9.171, 1.807, 7.511], [7.974, 6.078, 5.396], [3.152, 1.946, 11.897], [6.774, 4.021, 6.375], [9.333, 6.546, 8.138], [8.192, 10.397, 11.91], [2.059, 8.61, 8.643], [9.871, 8.836, 10.694], [5.366, 3.629, 8.456], [9.383, 6.508, 9.738], [2.837, 3.448, 9.016], [5.225, 7.624, 9.352], [8.251, 4.642, 6.175], [4.992, 4.255, 10.964], [8.115, 7.36, 11.958], [3.444, 3.166, 12.904], [6.03, 10.327, 8.58], [4.247, 4.987, 6.412], [6.264, 0.028, 10.164], [10.263, 1.562, 8.663], [2.57, 8.245, 10.106], [8.074, 7.434, 7.584], [4.642, 2.486, 6.157], [9.298, 1.867, 5.891], [9.106, 3.44, 5.453], [0.217, 0.398, 12.151], [2.879, 0.58, 6.065], [6.74, 0.515, 11.641], [1.462, 5.994, 11.556], [4.71, 0.629, 8.039], [7.489, 8.835, 5.47], [2.866, 0.59, 12.741], [4.408, 0.924, 6.449], [1.996, 6.758, 10.25], [1.601, 10.11, 12.449], [7.22, 0.104, 7.526], [6.548, 10.325, 14.502], [5.75, 8.758, 8.343], [9.016, 5.047, 7.564], [2.831, 7.26, 6.509], [1.798, 2.106, 11.018], [1.975, 9.253, 11.171], [1.318, 0.357, 6.445], [1.547, 7.996, 7.236], [1.513, 3.327, 10.011], [5.638, 3.86, 16.596], [1.179, 4.525, 11.005], [7.268, 7.373, 6.15], [4.265, 6.544, 6.832], [5.88, 0.131, 12.985], [5.257, 3.793, 6.844], [1.049, 0.831, 7.982], [6.889, 6.395, 11.569], [5.643, 7.14, 6.19], [7.098, 10.354, 5.914], [4.276, 1.933, 10.657], [4.164, 8.29, 10.365], [0.276, 7.023, 7.518], [9.59, 10.353, 11.146], [5.732, 9.84, 15.836], [0.213, 3.025, 9.151], [8.124, 0.929, 5.253], [9.492, 7.339, 11.122], [2.265, 2.029, 19.729], [0.599, 1.906, 23.077], [0.6, 7.161, 23.075], [5.852, 3.06, 23.499], [6.061, 7.309, 19.184], [4.21, 5.05, 13.063], [9.353, 8.311, 23.5], [9.35, 9.746, 21.971], [2.315, 3.525, 18.415], [9.386, 10.06, 19.904], [2.344, 8.309, 23.501], [7.599, 7.163, 23.08], [7.599, 0.657, 21.491], [4.099, 0.657, 21.488], [2.35, 4.496, 21.978], [5.85, 8.311, 23.508], [9.35, 5.869, 23.449], [5.944, 4.688, 19.581], [0.604, 2.414, 17.792], [9.287, 7.411, 19.446], [5.781, 9.151, 17.749], [2.427, 8.928, 18.026], [9.241, 3.608, 18.067], [7.718, 8.132, 17.018], [7.603, 3.383, 21.684], [4.1, 5.908, 21.493], [0.603, 5.9, 21.496], [2.13, 9.078, 16.089], [0.601, 3.374, 21.686], [4.099, 7.159, 23.08], [5.847, 0.619, 23.445], [2.348, 9.744, 21.97], [6.191, 1.888, 19.655], [0.599, 8.624, 21.677], [2.352, 5.867, 23.45], [5.851, 4.5, 21.974], [2.331, 7.351, 19.466], [4.139, 0.907, 19.475], [0.504, 7.491, 17.608], [5.849, 9.748, 21.976], [9.353, 4.498, 21.977], [7.68, 6.166, 19.348], [5.63, 9.925, 19.813], [9.428, 4.768, 19.86], [0.765, 2.902, 15.651], [7.626, 10.305, 18.213], [2.348, 3.056, 23.506], [2.744, 3.237, 16.351], [4.1, 3.382, 21.689], [0.611, 4.884, 17.775], [2.242, 4.846, 19.902], [4.168, 6.439, 19.266], [8.122, 5.248, 17.714], [9.348, 0.616, 23.444], [4.1, 8.631, 21.691], [0.599, 0.65, 21.492], [7.588, 4.902, 11.438], [9.316, 3.347, 15.978], [7.598, 5.91, 21.496], [0.83, 1.054, 15.03], [0.556, 0.954, 19.424], [9.35, 3.059, 23.504], [5.848, 5.869, 23.448], [4.003, 10.351, 17.826], [7.6, 1.913, 23.073], [0.59, 6.232, 19.345], [7.599, 8.631, 21.689], [2.348, 0.614, 23.442], [4.098, 1.909, 23.074], [9.368, 8.974, 18.096], [2.357, 10.055, 19.837], [0.568, 10.12, 17.979], [7.261, 3.047, 15.377], [7.446, 2.683, 17.651], [7.486, 8.999, 14.179], [0.859, 9.83, 15.224], [4.03, 4.46, 16.233], [5.958, 3.277, 18.416], [0.1, 6.67, 12.084], [5.672, 6.345, 12.603], [1.011, 4.632, 14.79], [9.753, 9.292, 15.895], [7.721, 0.901, 19.609], [9.152, 2.004, 19.486], [9.117, 6.675, 14.962], [6.506, 3.649, 11.9], [0.329, 6.149, 15.914], [7.414, 1.128, 14.863], [8.406, 8.173, 15.348], [4.26, 2.73, 18.49], [3.613, 5.2, 17.789], [4.161, 7.835, 17.774], [1.195, 9.121, 13.667], [4.061, 5.552, 14.966], [6.146, 3.756, 13.627]]}, "run_times": ["melt and quench of 2 cells with the learned potential PET-MAD, 64 runs (167 atoms): 2,345 to 8,513 s each on 4 vCPUs (AMD EPYC, Intel Xeon).", "r²SCAN relaxation, 126 runs (167 atoms): 116 to 744 s each on 16 vCPUs (AMD EPYC, Intel Xeon).", "HSE06 single point, 4 runs (167 atoms): 436 to 985 s each on 16 vCPUs (AMD EPYC, Intel Xeon).", "r²SCAN relaxation (167 atoms): 988 s on 16 vCPUs (Intel Xeon)."]}